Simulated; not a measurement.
{"material": "amorphous Al₀.₇Y₀.₃O₀.₉₁N₀.₃₉ on 4H-SiC", "family": "amorphous insulators on GaN and silicon carbide", "design": {"channel": "4H-SiC", "host": "Al", "guest": "Y", "share": 0.3, "nitrogen": 0.3}, "what": "one periodic stack of amorphous Al₀.₇Y₀.₃O₀.₉₁N₀.₃₉ and 4H-SiC(0001), with two interfaces", "formula": "Al35Y15C120H24N22O54Si120", "method": "Quenched from the melt with the learned potential PET-MAD, and partly relaxed in r²SCAN with the channel's inner planes held. The barriers use this stack's line-up, HSE06 edges for the channel, and dielectric-dependent PBE0 edges for the vibrating glass. The channel is two mirrored halves, whose backs are capped with hydrogen and face each other across a gap.", "check_against_measurements": {"summary": "Barriers for holes were compared with 18 photoemission values from three groups, mostly of simple oxides on GaN. A change of insulator within one group's values was 0.63 eV off, against 1.03 eV for predicting no change, but among the metal oxides alone it was hardly better than predicting no change. Barriers for electrons failed the same check (1.6 eV off, no better than no change), and oxynitrides, the interface's own dipole and the other properties are unchecked.", "properties": {"barrier for holes": {"bar": "missed, with an error in a change of 0.63 eV, where 0.5 was allowed and predicting no change gives 1.03", "least_change_taken_as_resolved": "0.65 eV"}}, "failed": {"barrier for electrons": "an error in a change of 1.63 eV, against a bar of 0.50 and 1.60 for predicting no change"}}, "known_limit": "Against 12 measured cases on GaN and SiC, ten of this method's conduction edges were within about 0.8 eV, as often high as low. MgO's was about 3 eV too low, and that of an oxide of Al and Ti 1.5 eV too high. So a change in the barrier for electrons between insulators was no better than predicting none.", "caveats": ["By our own rule, a cell is partly crystallised if its cations' strongest Bragg peak is over half a perfect crystal's. Glassy ones have 0.15 to 0.4 of it, and some lie between.", "The hybrid's gaps of these glasses can miss those of real films by about 2 eV either way. Silica's is 9.9 eV against a measured 8.9 (Afanas'ev and Stesmans, 2000), and MgO's barriers on GaN are 2.3 eV for holes and 0.1 for electrons, against a measured 1.2 and 2.8 (Supardan and colleagues, 2019)."], "against_photoemission": "This very pair wasn't compared. In the check's Al₂O₃ on 4H-SiC, the insulator's conduction edge over the channel's valence edge is 0.82 eV below one group's measured value, and the barrier for holes is 0.71 eV above one group's measured value. Nitrogen moves the valence edge, and this design may miss by another amount.", "quench_ps": 13.8, "partly_crystallised": false, "strongest_bragg_peak_of_the_cations": 0.255, "barriers_ev": {"electrons": -0.032, "holes": 1.905}, "r2scan_gap_at_one_k_point_ev": 1.273, "largest_force_left_ev_angstrom": 0.111, "structure_from_learned_potential": {"lattice_angstrom": [[9.228, 5.328, 0.0], [-9.228, 5.328, 0.0], [0.0, 0.0, 45.015]], "sites_fractional": [["Si", 0.0031, 0.4992, 0.6093], ["Si", 0.1665, 0.8315, 0.6114], ["Si", 0.9995, 0.998, 0.6084], ["Si", 0.1652, 0.3312, 0.6084], ["Si", 0.3373, 0.6643, 0.6114], ["Si", 0.3343, 0.1653, 0.6109], ["Si", 0.5049, 0.5006, 0.6079], ["Si", 0.6682, 0.8335, 0.609], ["Si", 0.5026, 0.0022, 0.6107], ["Si", 0.671, 0.335, 0.6075], ["Si", 0.8348, 0.6693, 0.608], ["Si", 0.8344, 0.1655, 0.6075], ["C", 0.1708, 0.6669, 0.5962], ["C", 0.3338, 0.9996, 0.5964], ["C", 0.1689, 0.1659, 0.5955], ["C", 0.3353, 0.4979, 0.5955], ["C", 0.5014, 0.8336, 0.5961], ["C", 0.501, 0.3316, 0.5955], ["C", 0.6681, 0.668, 0.5941], ["C", 0.8331, 0.9989, 0.5943], ["C", 0.6688, 0.1677, 0.5947], ["C", 0.8363, 0.5023, 0.5948], ["C", 0.0019, 0.8327, 0.5947], ["C", 0.0002, 0.3322, 0.5941], ["Si", 0.1679, 0.6673, 0.5538], ["Si", 0.3329, 0.9995, 0.5539], ["Si", 0.1674, 0.1664, 0.5532], ["Si", 0.3335, 0.4999, 0.5532], ["Si", 0.4997, 0.8333, 0.5537], ["Si", 0.4995, 0.3324, 0.553], ["Si", 0.6669, 0.6673, 0.5525], ["Si", 0.833, 0.9995, 0.5526], ["Si", 0.6668, 0.1666, 0.5528], ["Si", 0.8342, 0.5007, 0.5528], ["Si", 0.0007, 0.8331, 0.553], ["Si", 1.0, 0.3333, 0.5526], ["C", 0.1667, 0.5, 0.539], ["C", 0.3333, 0.8333, 0.539], ["C", 0.1667, 1.0, 0.539], ["C", 0.3333, 0.3333, 0.539], ["C", 0.5, 0.6667, 0.539], ["C", 0.5, 0.1667, 0.539], ["C", 0.6667, 0.5, 0.539], ["C", 0.8333, 0.8333, 0.539], ["C", 0.6667, 1.0, 0.539], ["C", 0.8333, 0.3333, 0.539], ["C", 0.0, 0.6667, 0.539], ["C", 0.0, 0.1667, 0.539], ["Si", 0.1667, 0.5, 0.4969], ["Si", 0.3333, 0.8333, 0.4969], ["Si", 0.1667, 1.0, 0.4969], ["Si", 0.3333, 0.3333, 0.4969], ["Si", 0.5, 0.6667, 0.4969], ["Si", 0.5, 0.1667, 0.4969], ["Si", 0.6667, 0.5, 0.4969], ["Si", 0.8333, 0.8333, 0.4969], ["Si", 0.6667, 1.0, 0.4969], ["Si", 0.8333, 0.3333, 0.4969], ["Si", 0.0, 0.6667, 0.4969], ["Si", 0.0, 0.1667, 0.4969], ["C", 0.1667, 0.6667, 0.4829], ["C", 0.3333, 0.0, 0.4829], ["C", 0.1667, 0.1667, 0.4829], ["C", 0.3333, 0.5, 0.4829], ["C", 0.5, 0.8333, 0.4829], ["C", 0.5, 0.3333, 0.4829], ["C", 0.6667, 0.6667, 0.4829], ["C", 0.8333, 0.0, 0.4829], ["C", 0.6667, 0.1667, 0.4829], ["C", 0.8333, 0.5, 0.4829], ["C", 0.0, 0.8333, 0.4829], ["C", 0.0, 0.3333, 0.4829], ["Si", 0.1667, 0.6667, 0.441], ["Si", 0.3333, 0.0, 0.441], ["Si", 0.1667, 0.1667, 0.441], ["Si", 0.3333, 0.5, 0.441], ["Si", 0.5, 0.8333, 0.441], ["Si", 0.5, 0.3333, 0.441], ["Si", 0.6667, 0.6667, 0.441], ["Si", 0.8333, 0.0, 0.441], ["Si", 0.6667, 0.1667, 0.441], ["Si", 0.8333, 0.5, 0.441], ["Si", 0.0, 0.8333, 0.441], ["Si", 0.0, 0.3333, 0.441], ["C", 1.0, 0.5, 0.4271], ["C", 0.1667, 0.8333, 0.4271], ["C", 0.0, 0.0, 0.4271], ["C", 0.1667, 0.3333, 0.4271], ["C", 0.3333, 0.6667, 0.4271], ["C", 0.3333, 0.1667, 0.4271], ["C", 0.5, 0.5, 0.4271], ["C", 0.6667, 0.8333, 0.4271], ["C", 0.5, 1.0, 0.4271], ["C", 0.6667, 0.3333, 0.4271], ["C", 0.8333, 0.6667, 0.4271], ["C", 0.8333, 0.1667, 0.4271], ["Si", 1.0, 0.5, 0.385], ["Si", 0.1667, 0.8333, 0.385], ["Si", 0.0, 0.0, 0.385], ["Si", 0.1667, 0.3333, 0.385], ["Si", 0.3333, 0.6667, 0.385], ["Si", 0.3333, 0.1667, 0.385], ["Si", 0.5, 0.5, 0.385], ["Si", 0.6667, 0.8333, 0.385], ["Si", 0.5, 1.0, 0.385], ["Si", 0.6667, 0.3333, 0.385], ["Si", 0.8333, 0.6667, 0.385], ["Si", 0.8333, 0.1667, 0.385], ["C", 0.1667, 0.6667, 0.371], ["C", 0.3333, 0.0, 0.371], ["C", 0.1667, 0.1667, 0.371], ["C", 0.3333, 0.5, 0.371], ["C", 0.5, 0.8333, 0.371], ["C", 0.5, 0.3333, 0.371], ["C", 0.6667, 0.6667, 0.371], ["C", 0.8333, 0.0, 0.371], ["C", 0.6667, 0.1667, 0.371], ["C", 0.8333, 0.5, 0.371], ["C", 0.0, 0.8333, 0.371], ["C", 0.0, 0.3333, 0.371], ["H", 0.1667, 0.6667, 0.3473], ["H", 0.3333, 0.0, 0.3473], ["H", 0.1667, 0.1667, 0.3473], ["H", 0.3333, 0.5, 0.3473], ["H", 0.5, 0.8333, 0.3473], ["H", 0.5, 0.3333, 0.3473], ["H", 0.6667, 0.6667, 0.3473], ["H", 0.8333, 0.0, 0.3473], ["H", 0.6667, 0.1667, 0.3473], ["H", 0.8333, 0.5, 0.3473], ["H", 0.0, 0.8333, 0.3473], ["H", 0.0, 0.3333, 0.3473], ["Si", 0.9996, 0.5074, 0.0008], ["Si", 0.1675, 0.8398, 0.9991], ["Si", 0.0022, 0.0056, 0.0046], ["Si", 0.1637, 0.3361, 0.9989], ["Si", 0.3326, 0.6745, 0.9992], ["Si", 0.3385, 0.1716, 0.9999], ["Si", 0.4999, 0.507, 0.9957], ["Si", 0.667, 0.8429, 0.9975], ["Si", 0.4976, 0.0064, 0.0001], ["Si", 0.6674, 0.3421, 0.0001], ["Si", 0.8327, 0.6761, 0.999], ["Si", 0.8327, 0.1737, 0.0004], ["C", 0.1676, 0.6733, 0.0145], ["C", 0.3324, 0.0045, 0.0145], ["C", 0.1708, 0.1723, 0.0139], ["C", 0.3328, 0.5049, 0.0121], ["C", 0.5009, 0.8398, 0.0135], ["C", 0.5003, 0.341, 0.0136], ["C", 0.6649, 0.6739, 0.0122], ["C", 0.8339, 0.0066, 0.0139], ["C", 0.6664, 0.1725, 0.0139], ["C", 0.832, 0.508, 0.0142], ["C", 0.0007, 0.8378, 0.0147], ["C", 0.9987, 0.3376, 0.0144], ["Si", 0.1674, 0.6679, 0.0558], ["Si", 0.3332, 0.0004, 0.0559], ["Si", 0.168, 0.1679, 0.0562], ["Si", 0.3337, 0.5013, 0.0547], ["Si", 0.5001, 0.8339, 0.0554], ["Si", 0.5003, 0.3354, 0.0554], ["Si", 0.6655, 0.6673, 0.0547], ["Si", 0.833, 0.0006, 0.0562], ["Si", 0.6666, 0.1679, 0.0558], ["Si", 0.8327, 0.5014, 0.0558], ["Si", 0.0002, 0.8334, 0.0564], ["Si", 0.9999, 0.3343, 0.0559], ["C", 0.1667, 0.5, 0.0698], ["C", 0.3333, 0.8333, 0.0698], ["C", 0.1667, 1.0, 0.0698], ["C", 0.3333, 0.3333, 0.0698], ["C", 0.5, 0.6667, 0.0698], ["C", 0.5, 0.1667, 0.0698], ["C", 0.6667, 0.5, 0.0698], ["C", 0.8333, 0.8333, 0.0698], ["C", 0.6667, 1.0, 0.0698], ["C", 0.8333, 0.3333, 0.0698], ["C", 0.0, 0.6667, 0.0698], ["C", 0.0, 0.1667, 0.0698], ["Si", 0.1667, 0.5, 0.1119], ["Si", 0.3333, 0.8333, 0.1119], ["Si", 0.1667, 1.0, 0.1119], ["Si", 0.3333, 0.3333, 0.1119], ["Si", 0.5, 0.6667, 0.1119], ["Si", 0.5, 0.1667, 0.1119], ["Si", 0.6667, 0.5, 0.1119], ["Si", 0.8333, 0.8333, 0.1119], ["Si", 0.6667, 1.0, 0.1119], ["Si", 0.8333, 0.3333, 0.1119], ["Si", 0.0, 0.6667, 0.1119], ["Si", 0.0, 0.1667, 0.1119], ["C", 0.1667, 0.6667, 0.1259], ["C", 0.3333, 0.0, 0.1259], ["C", 0.1667, 0.1667, 0.1259], ["C", 0.3333, 0.5, 0.1259], ["C", 0.5, 0.8333, 0.1259], ["C", 0.5, 0.3333, 0.1259], ["C", 0.6667, 0.6667, 0.1259], ["C", 0.8333, 0.0, 0.1259], ["C", 0.6667, 0.1667, 0.1259], ["C", 0.8333, 0.5, 0.1259], ["C", 0.0, 0.8333, 0.1259], ["C", 0.0, 0.3333, 0.1259], ["Si", 0.1667, 0.6667, 0.1678], ["Si", 0.3333, 0.0, 0.1678], ["Si", 0.1667, 0.1667, 0.1678], ["Si", 0.3333, 0.5, 0.1678], ["Si", 0.5, 0.8333, 0.1678], ["Si", 0.5, 0.3333, 0.1678], ["Si", 0.6667, 0.6667, 0.1678], ["Si", 0.8333, 0.0, 0.1678], ["Si", 0.6667, 0.1667, 0.1678], ["Si", 0.8333, 0.5, 0.1678], ["Si", 0.0, 0.8333, 0.1678], ["Si", 0.0, 0.3333, 0.1678], ["C", 1.0, 0.5, 0.1817], ["C", 0.1667, 0.8333, 0.1817], ["C", 0.0, 0.0, 0.1817], ["C", 0.1667, 0.3333, 0.1817], ["C", 0.3333, 0.6667, 0.1817], ["C", 0.3333, 0.1667, 0.1817], ["C", 0.5, 0.5, 0.1817], ["C", 0.6667, 0.8333, 0.1817], ["C", 0.5, 1.0, 0.1817], ["C", 0.6667, 0.3333, 0.1817], ["C", 0.8333, 0.6667, 0.1817], ["C", 0.8333, 0.1667, 0.1817], ["Si", 1.0, 0.5, 0.2237], ["Si", 0.1667, 0.8333, 0.2237], ["Si", 0.0, 0.0, 0.2237], ["Si", 0.1667, 0.3333, 0.2237], ["Si", 0.3333, 0.6667, 0.2237], ["Si", 0.3333, 0.1667, 0.2237], ["Si", 0.5, 0.5, 0.2237], ["Si", 0.6667, 0.8333, 0.2237], ["Si", 0.5, 1.0, 0.2237], ["Si", 0.6667, 0.3333, 0.2237], ["Si", 0.8333, 0.6667, 0.2237], ["Si", 0.8333, 0.1667, 0.2237], ["C", 0.1667, 0.6667, 0.2377], ["C", 0.3333, 0.0, 0.2377], ["C", 0.1667, 0.1667, 0.2377], ["C", 0.3333, 0.5, 0.2377], ["C", 0.5, 0.8333, 0.2377], ["C", 0.5, 0.3333, 0.2377], ["C", 0.6667, 0.6667, 0.2377], ["C", 0.8333, 0.0, 0.2377], ["C", 0.6667, 0.1667, 0.2377], ["C", 0.8333, 0.5, 0.2377], ["C", 0.0, 0.8333, 0.2377], ["C", 0.0, 0.3333, 0.2377], ["H", 0.1667, 0.6667, 0.2615], ["H", 0.3333, 0.0, 0.2615], ["H", 0.1667, 0.1667, 0.2615], ["H", 0.3333, 0.5, 0.2615], ["H", 0.5, 0.8333, 0.2615], ["H", 0.5, 0.3333, 0.2615], ["H", 0.6667, 0.6667, 0.2615], ["H", 0.8333, 0.0, 0.2615], ["H", 0.6667, 0.1667, 0.2615], ["H", 0.8333, 0.5, 0.2615], ["H", 0.0, 0.8333, 0.2615], ["H", 0.0, 0.3333, 0.2615], ["O", 0.1462, 0.3246, 0.6448], ["O", 0.3351, 0.4654, 0.6892], ["O", 0.1011, 0.2783, 0.8647], ["O", 0.1456, 0.1536, 0.6877], ["N", 0.9283, 0.9664, 0.8532], ["Al", 0.0208, 0.6475, 0.6703], ["O", 0.2149, 0.226, 0.8016], ["O", 0.8725, 0.6775, 0.7514], ["O", 0.4267, 0.4615, 0.7632], ["O", 0.3119, 0.4773, 0.8981], ["O", 0.8511, 0.0783, 0.9025], ["Al", 0.2621, 0.6388, 0.8308], ["N", 0.9909, 0.9961, 0.6461], ["O", 0.1126, 0.8382, 0.8659], ["Al", 0.8541, 0.7851, 0.7801], ["O", 0.8616, 0.9447, 0.7651], ["Y", 0.3458, 0.8306, 0.6777], ["Al", 0.4058, 0.886, 0.8863], ["Al", 0.0846, 0.6753, 0.8849], ["O", 0.7013, 0.7418, 0.9038], ["Al", 0.4859, 0.6181, 0.6697], ["O", 0.8228, 0.6711, 0.6452], ["O", 0.6559, 0.8674, 0.8413], ["O", 0.5472, 0.4059, 0.8442], ["N", 0.7646, 0.3686, 0.7538], ["O", 0.3421, 0.6998, 0.9625], ["O", 0.4553, 0.1741, 0.7724], ["O", 0.8373, 0.0091, 0.6914], ["Al", 0.3535, 0.0771, 0.7378], ["Y", 0.5632, 0.3953, 0.739], ["O", 0.0992, 0.3048, 0.7538], ["O", 0.6018, 0.9977, 0.7975], ["Y", 0.3184, 0.3542, 0.8431], ["Al", 0.9983, 0.3489, 0.9504], ["O", 0.2432, 0.7451, 0.9077], ["Y", 0.6764, 0.8407, 0.7262], ["Al", 0.6765, 0.5001, 0.6675], ["O", 0.3859, 0.7504, 0.859], ["O", 0.3611, 0.0408, 0.6981], ["Al", 0.1393, 0.4377, 0.8846], ["O", 0.5249, 0.3417, 0.6887], ["O", 0.5302, 0.511, 0.6448], ["O", 0.5191, 0.8882, 0.9147], ["Al", 0.82, 0.2277, 0.8981], ["Y", 0.1302, 0.7694, 0.736], ["N", 0.8493, 0.6938, 0.9612], ["O", 0.2995, 0.1311, 0.8522], ["O", 0.505, 0.0206, 0.8563], ["Y", 0.5445, 0.2267, 0.8727], ["Y", 0.4822, 0.6742, 0.9281], ["Al", 0.5089, 0.8933, 0.8329], ["Al", 0.1335, 0.9792, 0.669], ["Al", 0.2477, 0.3774, 0.7786], ["Al", 0.5128, 0.1684, 0.6713], ["O", 0.9944, 0.3642, 0.9109], ["Al", 0.8417, 0.6716, 0.7102], ["N", 0.1643, 0.8348, 0.9614], ["O", 0.5074, 0.3094, 0.9139], ["O", 0.8357, 0.161, 0.645], ["Al", 0.9108, 0.4044, 0.8378], ["O", 0.3376, 0.1634, 0.6485], ["N", 0.3437, 0.6472, 0.6495], ["Al", 0.4999, 0.615, 0.7867], ["N", 0.6803, 0.872, 0.9596], ["N", 0.1472, 0.6289, 0.6999], ["O", 0.3386, 0.808, 0.8083], ["Al", 0.2164, 0.0151, 0.8834], ["N", 0.8209, 0.4785, 0.8141], ["O", 0.1175, 0.0761, 0.905], ["N", 0.8383, 0.5167, 0.6913], ["Al", 0.7452, 0.8123, 0.8666], ["Al", 0.3251, 0.8472, 0.9441], ["Al", 0.9709, 0.8278, 0.8431], ["O", 0.9435, 0.6308, 0.9102], ["O", 0.1716, 0.9883, 0.7549], ["Al", 0.6772, 0.0275, 0.6714], ["O", 0.6751, 0.8311, 0.6464], ["Y", 0.9877, 0.4123, 0.7313], ["N", 0.6823, 0.6573, 0.7971], ["O", 0.8313, 0.1774, 0.963], ["N", 0.518, 0.0184, 0.6482], ["Al", 0.9971, 0.1639, 0.6663], ["O", 0.6772, 0.3452, 0.6448], ["N", 0.5, 0.5102, 0.9574], ["O", 0.3545, 0.1762, 0.9633], ["O", 0.5135, 0.7571, 0.7634], ["O", 0.3322, 0.2338, 0.7281], ["N", 0.9932, 0.8467, 0.6986], ["Y", 0.6744, 0.2385, 0.7924], ["Y", 0.3018, 0.3079, 0.9329], ["Al", 0.515, 0.1845, 0.9424], ["N", 0.9933, 0.5047, 0.9635], ["Al", 0.8404, 0.3494, 0.67], ["O", 0.5534, 0.878, 0.6963], ["Al", 0.8793, 0.5322, 0.7754], ["O", 0.6889, 0.1924, 0.6882], ["N", 0.6702, 0.6643, 0.696], ["Al", 0.703, 0.5477, 0.8266], ["Y", 0.6958, 0.5197, 0.9304], ["O", 0.3644, 0.9127, 0.7481], ["N", 0.1535, 0.8283, 0.6498], ["Y", 0.2503, 0.0476, 0.8016], ["O", 0.3614, 0.0211, 0.903], ["Al", 0.0025, 0.1064, 0.8805], ["Al", 0.1697, 0.4872, 0.6697], ["Y", 0.836, 0.0336, 0.812], ["Al", 0.3324, 0.2964, 0.6897], ["N", 0.3221, 0.5258, 0.8101], ["Al", 0.0057, 0.6688, 0.9481], ["O", 0.6564, 0.339, 0.9636], ["O", 0.9967, 0.3176, 0.6887], ["Y", 0.0656, 0.0944, 0.7333], ["O", 0.662, 0.1737, 0.9184], ["N", 0.092, 0.543, 0.8565], ["O", 0.7996, 0.6826, 0.854], ["N", 0.4913, 0.0145, 0.962], ["N", 0.1414, 0.3154, 0.9618], ["O", 0.877, 0.2493, 0.8153], ["Al", 0.6483, 0.0183, 0.9421], ["O", 0.7865, 0.3073, 0.8673], ["Al", 0.4473, 0.8674, 0.7754], ["Al", 0.8363, 0.8444, 0.6676], ["Y", 0.8728, 0.8966, 0.9365], ["O", 0.0596, 0.5893, 0.7658], ["O", 0.0089, 0.8479, 0.8049], ["N", 0.002, 0.4918, 0.647]]}, "structure_after_r2scan": {"lattice_angstrom": [[9.228, 5.328, 0.0], [-9.228, 5.328, 0.0], [0.0, 0.0, 45.015]], "sites_fractional": [["Si", 0.0022, 0.4963, 0.6091], ["Si", 0.165, 0.8282, 0.6114], ["Si", 0.9976, 0.9945, 0.6082], ["Si", 0.164, 0.3278, 0.6081], ["Si", 0.3367, 0.6605, 0.6115], ["Si", 0.3341, 0.1637, 0.6111], ["Si", 0.504, 0.498, 0.6076], ["Si", 0.6674, 0.8331, 0.6084], ["Si", 0.5018, 0.9995, 0.6106], ["Si", 0.6699, 0.3323, 0.6073], ["Si", 0.833, 0.6667, 0.6078], ["Si", 0.8342, 0.1634, 0.6071], ["C", 0.1702, 0.6645, 0.5963], ["C", 0.3327, 0.9975, 0.5967], ["C", 0.1679, 0.1631, 0.5956], ["C", 0.3343, 0.4949, 0.5955], ["C", 0.4998, 0.831, 0.596], ["C", 0.5005, 0.3296, 0.5954], ["C", 0.6668, 0.6665, 0.5942], ["C", 0.8329, 0.9975, 0.5939], ["C", 0.6681, 0.1654, 0.5946], ["C", 0.8352, 0.5001, 0.5949], ["C", 0.0008, 0.83, 0.5947], ["C", 0.9998, 0.3301, 0.5939], ["Si", 0.1679, 0.6668, 0.5539], ["Si", 0.3327, 0.9992, 0.554], ["Si", 0.1673, 0.1658, 0.5533], ["Si", 0.3333, 0.4993, 0.5532], ["Si", 0.4993, 0.8327, 0.5536], ["Si", 0.4993, 0.3319, 0.553], ["Si", 0.6666, 0.6671, 0.5525], ["Si", 0.833, 0.9994, 0.5525], ["Si", 0.6668, 0.1663, 0.5528], ["Si", 0.8341, 0.5004, 0.5528], ["Si", 0.0005, 0.8326, 0.553], ["Si", 0.9998, 0.3329, 0.5525], ["C", 0.1667, 0.5, 0.539], ["C", 0.3333, 0.8333, 0.539], ["C", 0.1667, 1.0, 0.539], ["C", 0.3333, 0.3333, 0.539], ["C", 0.5, 0.6667, 0.539], ["C", 0.5, 0.1667, 0.539], ["C", 0.6667, 0.5, 0.539], ["C", 0.8333, 0.8333, 0.539], ["C", 0.6667, 1.0, 0.539], ["C", 0.8333, 0.3333, 0.539], ["C", 0.0, 0.6667, 0.539], ["C", 0.0, 0.1667, 0.539], ["Si", 0.1667, 0.5, 0.4969], ["Si", 0.3333, 0.8333, 0.4969], ["Si", 0.1667, 1.0, 0.4969], ["Si", 0.3333, 0.3333, 0.4969], ["Si", 0.5, 0.6667, 0.4969], ["Si", 0.5, 0.1667, 0.4969], ["Si", 0.6667, 0.5, 0.4969], ["Si", 0.8333, 0.8333, 0.4969], ["Si", 0.6667, 1.0, 0.4969], ["Si", 0.8333, 0.3333, 0.4969], ["Si", 0.0, 0.6667, 0.4969], ["Si", 0.0, 0.1667, 0.4969], ["C", 0.1667, 0.6667, 0.4829], ["C", 0.3333, 0.0, 0.4829], ["C", 0.1667, 0.1667, 0.4829], ["C", 0.3333, 0.5, 0.4829], ["C", 0.5, 0.8333, 0.4829], ["C", 0.5, 0.3333, 0.4829], ["C", 0.6667, 0.6667, 0.4829], ["C", 0.8333, 0.0, 0.4829], ["C", 0.6667, 0.1667, 0.4829], ["C", 0.8333, 0.5, 0.4829], ["C", 0.0, 0.8333, 0.4829], ["C", 0.0, 0.3333, 0.4829], ["Si", 0.1667, 0.6667, 0.441], ["Si", 0.3333, 0.0, 0.441], ["Si", 0.1667, 0.1667, 0.441], ["Si", 0.3333, 0.5, 0.441], ["Si", 0.5, 0.8333, 0.441], ["Si", 0.5, 0.3333, 0.441], ["Si", 0.6667, 0.6667, 0.441], ["Si", 0.8333, 0.0, 0.441], ["Si", 0.6667, 0.1667, 0.441], ["Si", 0.8333, 0.5, 0.441], ["Si", 0.0, 0.8333, 0.441], ["Si", 0.0, 0.3333, 0.441], ["C", 1.0, 0.5, 0.4271], ["C", 0.1667, 0.8333, 0.4271], ["C", 0.0, 0.0, 0.4271], ["C", 0.1667, 0.3333, 0.4271], ["C", 0.3333, 0.6667, 0.4271], ["C", 0.3333, 0.1667, 0.4271], ["C", 0.5, 0.5, 0.4271], ["C", 0.6667, 0.8333, 0.4271], ["C", 0.5, 1.0, 0.4271], ["C", 0.6667, 0.3333, 0.4271], ["C", 0.8333, 0.6667, 0.4271], ["C", 0.8333, 0.1667, 0.4271], ["Si", 1.0, 0.5, 0.385], ["Si", 0.1667, 0.8333, 0.385], ["Si", 0.0, 0.0, 0.385], ["Si", 0.1667, 0.3333, 0.385], ["Si", 0.3333, 0.6667, 0.385], ["Si", 0.3333, 0.1667, 0.385], ["Si", 0.5, 0.5, 0.385], ["Si", 0.6667, 0.8333, 0.385], ["Si", 0.5, 1.0, 0.385], ["Si", 0.6667, 0.3333, 0.385], ["Si", 0.8333, 0.6667, 0.385], ["Si", 0.8333, 0.1667, 0.385], ["C", 0.1667, 0.6667, 0.371], ["C", 0.3333, 0.0, 0.371], ["C", 0.1667, 0.1667, 0.371], ["C", 0.3333, 0.5, 0.371], ["C", 0.5, 0.8333, 0.371], ["C", 0.5, 0.3333, 0.371], ["C", 0.6667, 0.6667, 0.371], ["C", 0.8333, 0.0, 0.371], ["C", 0.6667, 0.1667, 0.371], ["C", 0.8333, 0.5, 0.371], ["C", 0.0, 0.8333, 0.371], ["C", 0.0, 0.3333, 0.371], ["H", 0.1667, 0.6667, 0.3473], ["H", 0.3333, 0.0, 0.3473], ["H", 0.1667, 0.1667, 0.3473], ["H", 0.3333, 0.5, 0.3473], ["H", 0.5, 0.8333, 0.3473], ["H", 0.5, 0.3333, 0.3473], ["H", 0.6667, 0.6667, 0.3473], ["H", 0.8333, 0.0, 0.3473], ["H", 0.6667, 0.1667, 0.3473], ["H", 0.8333, 0.5, 0.3473], ["H", 0.0, 0.8333, 0.3473], ["H", 0.0, 0.3333, 0.3473], ["Si", 0.999, 0.5033, 0.0005], ["Si", 0.1668, 0.836, 0.9985], ["Si", 0.0021, 0.0038, 0.0085], ["Si", 0.1626, 0.333, 0.9987], ["Si", 0.3318, 0.6714, 0.9991], ["Si", 0.3384, 0.1675, 0.0002], ["Si", 0.4976, 0.5019, 0.9955], ["Si", 0.6651, 0.8371, 0.9973], ["Si", 0.4963, 0.0016, 0.0], ["Si", 0.6665, 0.3376, 0.0004], ["Si", 0.8298, 0.6701, 0.9987], ["Si", 0.8313, 0.1705, 0.0002], ["C", 0.1666, 0.6702, 0.0142], ["C", 0.3311, 0.0004, 0.0144], ["C", 0.1711, 0.1701, 0.0139], ["C", 0.3316, 0.5019, 0.0119], ["C", 0.5004, 0.8362, 0.0135], ["C", 0.4997, 0.3375, 0.0135], ["C", 0.6634, 0.6694, 0.012], ["C", 0.8329, 0.0032, 0.0134], ["C", 0.6652, 0.1686, 0.0138], ["C", 0.8317, 0.5043, 0.014], ["C", 0.9992, 0.8348, 0.0139], ["C", 0.9978, 0.334, 0.0143], ["Si", 0.1674, 0.6675, 0.0556], ["Si", 0.3331, 0.9994, 0.0559], ["Si", 0.1685, 0.1679, 0.0567], ["Si", 0.3333, 0.5008, 0.0546], ["Si", 0.4998, 0.833, 0.0554], ["Si", 0.5003, 0.3348, 0.0554], ["Si", 0.6648, 0.6661, 0.0546], ["Si", 0.8324, 0.0001, 0.0566], ["Si", 0.6664, 0.1674, 0.0558], ["Si", 0.8323, 0.5005, 0.0557], ["Si", 0.0, 0.8326, 0.0566], ["Si", 0.9997, 0.3341, 0.0558], ["C", 0.1667, 0.5, 0.0698], ["C", 0.3333, 0.8333, 0.0698], ["C", 0.1667, 1.0, 0.0698], ["C", 0.3333, 0.3333, 0.0698], ["C", 0.5, 0.6667, 0.0698], ["C", 0.5, 0.1667, 0.0698], ["C", 0.6667, 0.5, 0.0698], ["C", 0.8333, 0.8333, 0.0698], ["C", 0.6667, 1.0, 0.0698], ["C", 0.8333, 0.3333, 0.0698], ["C", 0.0, 0.6667, 0.0698], ["C", 0.0, 0.1667, 0.0698], ["Si", 0.1667, 0.5, 0.1119], ["Si", 0.3333, 0.8333, 0.1119], ["Si", 0.1667, 1.0, 0.1119], ["Si", 0.3333, 0.3333, 0.1119], ["Si", 0.5, 0.6667, 0.1119], ["Si", 0.5, 0.1667, 0.1119], ["Si", 0.6667, 0.5, 0.1119], ["Si", 0.8333, 0.8333, 0.1119], ["Si", 0.6667, 1.0, 0.1119], ["Si", 0.8333, 0.3333, 0.1119], ["Si", 0.0, 0.6667, 0.1119], ["Si", 0.0, 0.1667, 0.1119], ["C", 0.1667, 0.6667, 0.1259], ["C", 0.3333, 0.0, 0.1259], ["C", 0.1667, 0.1667, 0.1259], ["C", 0.3333, 0.5, 0.1259], ["C", 0.5, 0.8333, 0.1259], ["C", 0.5, 0.3333, 0.1259], ["C", 0.6667, 0.6667, 0.1259], ["C", 0.8333, 0.0, 0.1259], ["C", 0.6667, 0.1667, 0.1259], ["C", 0.8333, 0.5, 0.1259], ["C", 0.0, 0.8333, 0.1259], ["C", 0.0, 0.3333, 0.1259], ["Si", 0.1667, 0.6667, 0.1678], ["Si", 0.3333, 0.0, 0.1678], ["Si", 0.1667, 0.1667, 0.1678], ["Si", 0.3333, 0.5, 0.1678], ["Si", 0.5, 0.8333, 0.1678], ["Si", 0.5, 0.3333, 0.1678], ["Si", 0.6667, 0.6667, 0.1678], ["Si", 0.8333, 0.0, 0.1678], ["Si", 0.6667, 0.1667, 0.1678], ["Si", 0.8333, 0.5, 0.1678], ["Si", 0.0, 0.8333, 0.1678], ["Si", 0.0, 0.3333, 0.1678], ["C", 1.0, 0.5, 0.1817], ["C", 0.1667, 0.8333, 0.1817], ["C", 0.0, 0.0, 0.1817], ["C", 0.1667, 0.3333, 0.1817], ["C", 0.3333, 0.6667, 0.1817], ["C", 0.3333, 0.1667, 0.1817], ["C", 0.5, 0.5, 0.1817], ["C", 0.6667, 0.8333, 0.1817], ["C", 0.5, 1.0, 0.1817], ["C", 0.6667, 0.3333, 0.1817], ["C", 0.8333, 0.6667, 0.1817], ["C", 0.8333, 0.1667, 0.1817], ["Si", 1.0, 0.5, 0.2237], ["Si", 0.1667, 0.8333, 0.2237], ["Si", 0.0, 0.0, 0.2237], ["Si", 0.1667, 0.3333, 0.2237], ["Si", 0.3333, 0.6667, 0.2237], ["Si", 0.3333, 0.1667, 0.2237], ["Si", 0.5, 0.5, 0.2237], ["Si", 0.6667, 0.8333, 0.2237], ["Si", 0.5, 1.0, 0.2237], ["Si", 0.6667, 0.3333, 0.2237], ["Si", 0.8333, 0.6667, 0.2237], ["Si", 0.8333, 0.1667, 0.2237], ["C", 0.1667, 0.6667, 0.2377], ["C", 0.3333, 0.0, 0.2377], ["C", 0.1667, 0.1667, 0.2377], ["C", 0.3333, 0.5, 0.2377], ["C", 0.5, 0.8333, 0.2377], ["C", 0.5, 0.3333, 0.2377], ["C", 0.6667, 0.6667, 0.2377], ["C", 0.8333, 0.0, 0.2377], ["C", 0.6667, 0.1667, 0.2377], ["C", 0.8333, 0.5, 0.2377], ["C", 0.0, 0.8333, 0.2377], ["C", 0.0, 0.3333, 0.2377], ["H", 0.1667, 0.6667, 0.2615], ["H", 0.3333, 0.0, 0.2615], ["H", 0.1667, 0.1667, 0.2615], ["H", 0.3333, 0.5, 0.2615], ["H", 0.5, 0.8333, 0.2615], ["H", 0.5, 0.3333, 0.2615], ["H", 0.6667, 0.6667, 0.2615], ["H", 0.8333, 0.0, 0.2615], ["H", 0.6667, 0.1667, 0.2615], ["H", 0.8333, 0.5, 0.2615], ["H", 0.0, 0.8333, 0.2615], ["H", 0.0, 0.3333, 0.2615], ["O", 0.1441, 0.3174, 0.6446], ["O", 0.3306, 0.4493, 0.6892], ["O", 0.0937, 0.2555, 0.865], ["O", 0.1419, 0.1414, 0.6874], ["N", 0.9195, 0.9414, 0.8541], ["Al", 0.0214, 0.6383, 0.6705], ["O", 0.2057, 0.2001, 0.802], ["O", 0.8704, 0.6578, 0.7511], ["O", 0.4149, 0.4349, 0.763], ["O", 0.3076, 0.4568, 0.8971], ["O", 0.8433, 0.0626, 0.9025], ["Al", 0.2583, 0.6164, 0.8308], ["N", 0.9849, 0.9875, 0.6459], ["O", 0.1059, 0.8155, 0.8655], ["Al", 0.8457, 0.7614, 0.7798], ["O", 0.855, 0.9225, 0.7652], ["Y", 0.3463, 0.8254, 0.6777], ["Al", 0.3991, 0.8649, 0.8856], ["Al", 0.0796, 0.6534, 0.8849], ["O", 0.6898, 0.7209, 0.9032], ["Al", 0.4764, 0.6009, 0.6701], ["O", 0.8183, 0.6678, 0.6449], ["O", 0.6493, 0.8425, 0.8397], ["O", 0.54, 0.3748, 0.8424], ["N", 0.7595, 0.3448, 0.754], ["O", 0.3407, 0.695, 0.9624], ["O", 0.4515, 0.1546, 0.7727], ["O", 0.836, 0.0023, 0.6913], ["Al", 0.3524, 0.0576, 0.7381], ["Y", 0.5566, 0.372, 0.74], ["O", 0.09, 0.2792, 0.754], ["O", 0.5975, 0.9766, 0.7967], ["Y", 0.3124, 0.3304, 0.8433], ["Al", 0.9959, 0.3408, 0.9503], ["O", 0.2389, 0.7228, 0.9075], ["Y", 0.673, 0.8323, 0.7261], ["Al", 0.6753, 0.4945, 0.6672], ["O", 0.3828, 0.7298, 0.8589], ["O", 0.3773, 0.0367, 0.6991], ["Al", 0.1338, 0.4165, 0.8843], ["O", 0.5266, 0.3366, 0.6891], ["O", 0.5283, 0.5047, 0.6445], ["O", 0.5151, 0.8757, 0.9144], ["Al", 0.8158, 0.2138, 0.8981], ["Y", 0.1264, 0.7477, 0.7368], ["N", 0.8456, 0.6839, 0.9607], ["O", 0.2904, 0.1097, 0.8535], ["O", 0.4978, 0.9997, 0.8555], ["Y", 0.5372, 0.2045, 0.8732], ["Y", 0.468, 0.6576, 0.9276], ["Al", 0.5043, 0.8723, 0.8324], ["Al", 0.12, 0.9648, 0.6688], ["Al", 0.238, 0.3519, 0.779], ["Al", 0.5175, 0.1633, 0.6718], ["O", 0.9903, 0.35, 0.9107], ["Al", 0.8401, 0.6638, 0.71], ["N", 0.1605, 0.828, 0.9605], ["O", 0.5008, 0.2924, 0.9139], ["O", 0.836, 0.1576, 0.6446], ["Al", 0.9067, 0.3839, 0.8376], ["O", 0.3399, 0.1634, 0.649], ["N", 0.3426, 0.6396, 0.6498], ["Al", 0.4912, 0.5892, 0.786], ["N", 0.6796, 0.8642, 0.9593], ["N", 0.1464, 0.6179, 0.6997], ["O", 0.3355, 0.7843, 0.8079], ["Al", 0.2051, 0.9912, 0.884], ["N", 0.8199, 0.4595, 0.8139], ["O", 0.1051, 0.0512, 0.9057], ["N", 0.8373, 0.5112, 0.6906], ["Al", 0.735, 0.7877, 0.8658], ["Al", 0.3227, 0.8418, 0.943], ["Al", 0.9615, 0.8025, 0.8432], ["O", 0.9388, 0.6179, 0.9098], ["O", 0.1712, 0.9682, 0.7555], ["Al", 0.677, 0.0187, 0.6705], ["O", 0.6758, 0.8382, 0.6458], ["Y", 0.9834, 0.3902, 0.7317], ["N", 0.6727, 0.6243, 0.7952], ["O", 0.8289, 0.1719, 0.9628], ["N", 0.5173, 0.0125, 0.6481], ["Al", 0.9958, 0.1565, 0.6663], ["O", 0.6759, 0.3397, 0.6448], ["N", 0.4942, 0.4994, 0.9568], ["O", 0.3524, 0.168, 0.9636], ["O", 0.5072, 0.7327, 0.7628], ["O", 0.3267, 0.2121, 0.7276], ["N", 0.9942, 0.841, 0.7001], ["Y", 0.6694, 0.218, 0.793], ["Y", 0.2954, 0.2926, 0.9329], ["Al", 0.5149, 0.1773, 0.9435], ["N", 0.9936, 0.4983, 0.9631], ["Al", 0.8402, 0.3423, 0.6694], ["O", 0.5539, 0.8746, 0.6966], ["Al", 0.875, 0.5099, 0.7752], ["O", 0.6926, 0.1868, 0.6878], ["N", 0.6712, 0.6626, 0.6945], ["Al", 0.6956, 0.5215, 0.8257], ["Y", 0.6877, 0.5073, 0.9304], ["O", 0.3616, 0.8916, 0.7478], ["N", 0.1507, 0.8215, 0.6502], ["Y", 0.2438, 0.0241, 0.802], ["O", 0.3505, 0.995, 0.9032], ["Al", 0.9931, 0.0845, 0.8808], ["Al", 0.1666, 0.4777, 0.6695], ["Y", 0.835, 0.0142, 0.8118], ["Al", 0.3306, 0.2801, 0.689], ["N", 0.3152, 0.5011, 0.8102], ["Al", 0.0022, 0.6593, 0.9476], ["O", 0.6555, 0.3323, 0.9636], ["O", 0.9974, 0.3104, 0.6882], ["Y", 0.0646, 0.0714, 0.7328], ["O", 0.6572, 0.1616, 0.9181], ["N", 0.088, 0.5225, 0.8562], ["O", 0.7873, 0.6579, 0.8532], ["N", 0.4894, 0.0064, 0.9617], ["N", 0.1394, 0.3067, 0.9616], ["O", 0.8726, 0.2278, 0.8155], ["Al", 0.6443, 0.0064, 0.9417], ["O", 0.7803, 0.2878, 0.8669], ["Al", 0.4431, 0.8444, 0.775], ["Al", 0.8252, 0.8353, 0.6668], ["Y", 0.8603, 0.8756, 0.9346], ["O", 0.0553, 0.5662, 0.7658], ["O", 0.9996, 0.8269, 0.805], ["N", 0.0012, 0.485, 0.6468]]}, "definitions": "The barrier for holes is the channel's valence edge less the insulator's, and that for electrons is the insulator's conduction edge less the channel's. By our own rule, the glass's valence edge passes over one filled level for every 20 anions, which in oxides usually puts it 0.2 to 0.7 eV under the highest, and with nitrogen can put it further. Its conduction edge passes over up to as many empty levels that are spread over fewer than ten atoms.", "run_times": ["r²SCAN and HSE06 on the channel's crystal (8 atoms): 8 s on 16 vCPUs (Intel Xeon).", "melt, quench and vibrations of the glass with PET-MAD, 6 runs (122 atoms): 3,334 to 5,099 s each on 4 vCPUs (AMD EPYC).", "r²SCAN relaxation of the glass in the DFT code, 6 runs (122 atoms): 118 to 398 s each on 16 vCPUs (AMD EPYC, Intel Xeon).", "levels of the glass in the DFT code, once with HSE06 and twice with dielectric-dependent PBE0, 6 runs (122 atoms): 185 to 794 s each on 16 vCPUs (AMD EPYC, Intel Xeon).", "melt and quench of the insulator on the channel with PET-MAD, 10 runs (294 atoms): 912 to 1,778 s each on 16 vCPUs (AMD EPYC, Intel Xeon).", "r²SCAN relaxation of the stack in the DFT code, 10 runs (390 atoms): 151 to 631 s each on 16 vCPUs (AMD EPYC, Intel Xeon)."]}